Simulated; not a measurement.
{"formula": "Ba7In3O2", "space_group": "Cmmm", "property": "relaxed structure and formation energy", "method": {"name": "r²SCAN", "program": "dft", "known_error": "On alloys and other crystals with few anions or none in our tests, it missed measured formation enthalpies by 0.05 eV per atom and volumes by 1.5% on average. Its competing phases and elements may have used one too. Put on one zero, their energies agreed within 0.13 meV per atom in nine of ten, but about one magnetic run in fifty ended in another state."}, "notes": ["A learned potential took the relaxation's first steps, and DFT finished it. No distortion of lower symmetry was looked for, except any that an order of spins or orbitals brings, so the crystal may be unstable against one.", "The hull is built from a list of measured and predicted phases of these elements, in the same method. Most of those were relaxed by a learned potential and then loosely by DFT, which in a few left the potential's cell as it was.", "The states at the Fermi level are averaged over about 0.1 eV.", "A label such as Ba1 counts that element's sites, in the structure's order.", "The formation energy is relative to bcc Ba, tetragonal In and O₂ molecules.", "Our list of phases has no other structure of this formula, so none was compared."], "caution": "Some of these results are doubtful; see the notes after them.", "values": {"formation_energy_eV_per_atom": -1.256, "energy_above_hull_meV_per_atom": 7, "cohesive_energy_eV_per_atom": 3.52, "band_gap_eV": 0.0, "states_at_fermi_level_per_eV_per_atom": 0.54, "unenhanced_sommerfeld_coefficient_mJ_per_K2_per_mol_of_atoms": 1.27, "density_g_per_cm3": 5.52, "volume_Å3_per_atom": 33.51, "magnetic_order": "ferromagnetic", "kind_of_order_is_decided_in_this_method": false, "net_moment_μB_per_formula_unit": 0.58, "dimensions_of_bonding": 3, "is_polar": false, "nearest_neighbours_Å": {"Ba–O": 2.67, "In–In": 3.49, "Ba–In": 3.64}, "neighbours": {"Ba1": "2 O at 2.77 Å (180° apart), 4 Ba at 3.79 Å and 4 In at 3.89 Å", "Ba2": "1 O at 2.67 Å, 6 Ba (2 at 3.63, 2 at 3.82 and 2 at 3.88 Å) and 6 In (2 at 3.64 and 4 at 3.89 Å)", "Ba3 and Ba4": "2 O at 2.70 to 2.80 Å (175 to 177° apart), 8 Ba at 3.79 to 3.98 Å and 4 In at 3.83 to 4.02 Å", "In1": "12 Ba (4 at 3.86, 4 at 3.89 and 4 at 3.91 Å) [cuboctahedron]", "In2": "2 In at 3.49 Å and 10 Ba at 3.64 to 4.02 Å [cuboctahedron]", "O": "6 Ba at 2.67 to 2.80 Å [OBa₆ octahedron]"}, "lowest_mixture_of_other_formulas": [{"formula": "Ba3InO", "space_group": "Pm-3m", "share_of_atoms": 0.491, "formation_energy_eV_per_atom": -1.4, "structure_is_from": "OQMD"}, {"formula": "Ba11In6O3", "space_group": "I4/mcm", "share_of_atoms": 0.457, "formation_energy_eV_per_atom": -1.215, "structure_is_from": "the Materials Project"}, {"formula": "Ba28In11", "space_group": "Imm2", "share_of_atoms": 0.052, "formation_energy_eV_per_atom": -0.395, "structure_is_by_analogy": true}], "energy_above_that_mixture_meV_per_atom": 7}, "structure": {"cell": {"a": 5.395, "b": 26.651, "c": 5.594}, "sites": [["Ba", "2a", 0, 0, 0], ["Ba", "4i", 0, 0.2044, 0], ["Ba", "4i", 0, 0.4002, 0], ["Ba", "4j", 0, 0.1065, 0.5], ["In", "2c", 0.5, 0, 0.5], ["In", "4j", 0, 0.2916, 0.5], ["O", "4i", 0, 0.104, 0]], "relaxed_in": "r²SCAN", "before_relaxation": {"source": "a calculated one from the Alexandria database", "space_group": "Cmmm", "cell": {"a": 5.499, "b": 26.965, "c": 5.609}, "sites": [["Ba", "2a", 0, 0, 0], ["Ba", "4i", 0, 0.2041, 0], ["Ba", "4i", 0, 0.4002, 0], ["Ba", "4j", 0, 0.1045, 0.5], ["In", "2c", 0.5, 0, 0.5], ["In", "4j", 0, 0.2933, 0.5], ["O", "4i", 0, 0.1039, 0]]}}, "notes_on_the_results": {"notes": ["The magnetic order is undecided, since a rougher run with opposed spins, which are slight within the atomic spheres, ended near or below parallel spins and wasn't followed up. DFT often gives a metal weak moments that the real one lacks, so this one's may not be real."]}, "run_times": {"relaxation_and_ground_state": ["The learned potential PET-MAD, first guess at the structure, which DFT may not use (12 atoms): 12 s on 4 vCPUs (AMD EPYC).", "r²SCAN single point, 2 runs (spin-polarised): 9 s (12 atoms, 36 k-points) and 17 s (24 atoms, 40 k-points, light settings) on 16 vCPUs (Intel Xeon).", "r²SCAN single point, 9 runs: from 13 s (12 atoms, 80 k-points, light settings) to 2.3 min (12 atoms, 270 k-points, spin-polarised) on 4 vCPUs, summing to 7.6 min.", "r²SCAN single point, 2 runs (24 atoms, spin-polarised, light settings): 4 s (70 k-points) and 4 s (50 k-points) on one H100 GPU.", "r²SCAN relaxation (12 atoms, 100 k-points, spin-polarised, 6 steps): 45 s on 16 vCPUs (Intel Xeon).", "r²SCAN single point with band energies (12 atoms, 270 k-points, bands at 123 k-points, spin-polarised): 52 s on 16 vCPUs (Intel Xeon).", "Together these used 64 vCPU-minutes and 8 s of an H100."]}}